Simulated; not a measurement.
{"formula": "ZnS", "space_group": "P3m1", "property": "effective masses", "method": {"name": "r²SCAN without spin–orbit coupling or phonons, as the bare bands' conductivity masses, averaged over each edge's carriers at 300 K", "program": "The DFT code and BoltzTraP2 26.3.1", "known_error": "In our tests against HSE06 with spin–orbit coupling, r²SCAN's mean masses were 8% off for the electrons of 12 semiconductors and 13% off for the holes of nine, which were mostly too light."}, "notes": ["A carrier's mass is the harmonic mean over directions.", "The distance to the next band is the least at one k-point, among the states within 0.1 eV of the edge.", "Spin–orbit coupling splits a degenerate valence top, and can make the holes' density-of-states mass lighter.", "The remaining notes are on the crystal's structure and ground state.", "The gap in r²SCAN is typically 20 to 30% too narrow, by our tests."], "values": {"electron_mass_mₑ": 0.21, "electron_masses_by_direction_mₑ": {"in the ab plane": 0.21, "along c": 0.23}, "electron_density_of_states_mass_mₑ": 0.2, "effective_density_of_conduction_states_at_300_K_per_cm3": 2.3e+18, "conduction_bottom_at": "Γ", "distance_to_the_next_conduction_band_eV": 0.01, "hole_mass_mₑ": 1.4, "hole_masses_by_direction_mₑ": {"in the ab plane": 1.1, "along c": 2.3}, "hole_density_of_states_mass_mₑ": 1.9, "effective_density_of_valence_states_at_300_K_per_cm3": 6.6e+19, "valence_top_at": "Γ", "distance_to_the_next_valence_band_eV": 0.0}, "measured": ["Measured on ZnS (phase not stated): electron mass 0.28 m_e (300 K).", "Measured on ZnS (wurtzite, P63mc): electron mass 0.28 m_e (in the basal plane).", "Measured on ZnS (wurtzite, P63mc): electron mass 0.28 m_e (along c).", "Measured on ZnS (phase not stated): electron mass 0.28 m_e (at Γ).", "Measured on ZnS (phase not stated): hole mass 0.59 m_e.", "Measured on ZnS (hexagonal): hole mass 0.49 m_e (in the basal plane, heavy hole).", "Measured on ZnS (phase not stated): hole mass 1.4 m_e (along c).", "Measured on ZnS (phase not stated): hole mass 0.58 m_e (300 K, zincblende and wurtzite not distinguished).", "Measured on ZnS (α, P63mc): hole mass 0.5 m_e (in the basal plane).", "Measured on ZnS (wurtzite, P63mc): hole mass 1.4 m_e (along c, A valence band).", "Measured on ZnS (hexagonal): hole mass 1.4 m_e (along c, heavy hole)."], "structure": {"cell": {"a": 3.81, "c": 56.043}, "sites": [["Zn", "1a", 0, 0, 0], ["Zn", "1a", 0, 0, 0.1112], ["Zn", "1a", 0, 0, 0.2224], ["Zn", "1a", 0, 0, 0.389], ["Zn", "1a", 0, 0, 0.5002], ["Zn", "1a", 0, 0, 0.6667], ["Zn", "1a", 0, 0, 0.8334], ["Zn", "1b", "1/3", "2/3", 0.0556], ["Zn", "1b", "1/3", "2/3", 0.2779], ["Zn", "1b", "1/3", "2/3", 0.4446], ["Zn", "1b", "1/3", "2/3", 0.6112], ["Zn", "1b", "1/3", "2/3", 0.7778], ["Zn", "1b", "1/3", "2/3", 0.889], ["Zn", "1c", "2/3", "1/3", 0.1668], ["Zn", "1c", "2/3", "1/3", 0.3334], ["Zn", "1c", "2/3", "1/3", 0.5557], ["Zn", "1c", "2/3", "1/3", 0.7223], ["Zn", "1c", "2/3", "1/3", 0.9445], ["S", "1a", 0, 0, 0.0696], ["S", "1a", 0, 0, 0.1808], ["S", "1a", 0, 0, 0.3473], ["S", "1a", 0, 0, 0.4585], ["S", "1a", 0, 0, 0.6251], ["S", "1a", 0, 0, 0.7917], ["S", "1a", 0, 0, 0.9584], ["S", "1b", "1/3", "2/3", 0.0139], ["S", "1b", "1/3", "2/3", 0.2363], ["S", "1b", "1/3", "2/3", 0.4029], ["S", "1b", "1/3", "2/3", 0.5696], ["S", "1b", "1/3", "2/3", 0.7361], ["S", "1b", "1/3", "2/3", 0.8473], ["S", "1c", "2/3", "1/3", 0.1251], ["S", "1c", "2/3", "1/3", 0.2918], ["S", "1c", "2/3", "1/3", 0.514], ["S", "1c", "2/3", "1/3", 0.6806], ["S", "1c", "2/3", "1/3", 0.9029]], "relaxed_in": "r²SCAN", "starting_structure": "a calculated one from the Materials Project"}, "ground_state": {"method": "r²SCAN", "program": "dft", "energy_above_hull_meV_per_atom": 0, "magnetic_order": "none"}, "notes_on_the_results": {"notes": ["Two bands meet at the valence top, to within 5 meV."]}, "run_times": {"this_property": ["r²SCAN single point with band energies, 8 runs (36 atoms, 36 k-points): from 15 s (bands at 16 k-points) to 2.2 min (bands at 160 k-points) on 16 vCPUs (AMD EPYC), summing to 9.9 min.", "BoltzTraP2, band interpolation and Boltzmann transport (36 atoms, 26 bands, 146 irreducible k-points): 22 s on 4 vCPUs (AMD EPYC).", "Together these used 2.7 vCPU-hours."]}}